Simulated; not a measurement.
{"formula": "BaSiO3", "space_group": "P2_12_12_1", "property": "point defect", "of": {"defect": "K on Ba's site"}, "method": {"name": "r²SCAN supercell at one k-point, searched from several starting structures in PBEsol, corrected for its size, and set against HSE06's band edges, with the energies of the states that are stable or nearly so from a larger supercell of 160 atoms", "program": "VASP 6.6.1, with our DFT code for the band edges and the permittivity, and pydefect 0.10.1 for the correction", "known_error": "Twenty-four acceptors' levels were 0.26 eV from measured ones on average, and mostly too deep, and localised holes were up to 0.8 eV too deep; formation energies were 0.5 eV off for Schottky and Frenkel pairs, nearly all in halides, and a like calculation of neutral oxygen vacancies was 0.8 eV off; those tests had no larger supercell, with which 21 acceptors' error fell from 0.22 to 0.16 eV."}, "notes": ["Charges from +1 to −1 were calculated, in a supercell of 80 atoms whose images lie 10.8 Å apart. There, at one mean-value k-point, away from Γ, VASP relaxed 25 defect structures with PBEsol, and then, with r²SCAN, the best at each charge that the defect held. A relaxation stops, often at its first step in the second functional, once it is predicted to gain under 4 meV more in the first or 8 meV in the second, and that gain is counted. One that runs out of steps may have up to 50 meV left. The size correction (after Kumagai and Oba) uses a static permittivity of 10.3 to 16.2 by axis.", "The remaining notes are on the crystal's structure and ground state.", "A real form can lie above another if it is made at high pressure or temperature. DFT can also misrank two forms, as r²SCAN puts rutile above anatase, and hcp Co above bcc.", "The gap in r²SCAN is typically 20 to 30% too narrow, by our tests."], "caution": "Some of these results are doubtful; see the notes after them.", "values": {"host_band_gap_eV": 6.38, "stable_charges": [0, -1], "further_charges_may_be_stable": true, "transition_levels": [{"charges": "0/-1", "above_valence_band_eV": 1.45, "below_conduction_band_eV": 4.93, "kind": "hole localised at the defect"}], "formation_energy_with_fermi_level_at_valence_band_top_eV": {"+1": 2.11, "0": 1.46, "-1": 2.91}, "formation_energy_with_fermi_level_in_mid_gap_eV": -0.28, "growth_for_these_energies": {"favours_the_defect": "most", "chemical_potentials_from_elements_at_0_K_eV": {"K": -2.43, "Ba": -5.7}, "in_equilibrium_with": ["O₂ gas at 1000 K and 1 bar", "solid Ba₂Si₃O₈ from the Materials Project", "solid K₄BaSi₃O₉ from the Materials Project"]}, "unpaired_electrons": {"0": 1, "-1": 0}, "capture_of_a_carrier": {"charge_before": 0, "captures": "electron", "zero_phonon_line_eV": 4.93, "relaxation_energy_eV": 1.4, "mean_phonon_energy_meV": 63, "huang_rhys_factor": 22.2, "classical_barrier_to_nonradiative_capture_eV": 2.22, "emission_peak_if_radiative_eV": 3.53, "emission_width_at_300_K_eV": 0.76}}, "structure": {"cell": {"a": 4.589, "b": 5.618, "c": 12.475}, "sites": [["Ba", "4a", 0.229, 0.1867, 0.1426], ["Si", "4a", 0.1759, 0.8004, 0.9266], ["O", "4a", 0.1771, 0.2794, 0.5434], ["O", "4a", 0.2408, 0.0762, 0.904], ["O", "4a", 0.2436, 0.6141, 0.8329]], "relaxed_in": "r²SCAN", "starting_structure": "a calculated one from the Materials Project"}, "ground_state": {"method": "r²SCAN", "program": "our DFT code", "energy_above_hull_meV_per_atom": 15, "magnetic_order": "none"}, "notes_on_the_results": {"notes": ["Aligned by the mean electrostatic potential, HSE06's valence-band top lies 0.80 eV below r²SCAN's, and its conduction-band bottom 0.27 eV above r²SCAN's, whose gap is 5.31 eV with the supercell's settings. Unless it is said below, a deep level stays put while those edges move, so its depth changes by that edge's shift.", "With r²SCAN, VASP also relaxed the states that are stable or nearly so in a larger supercell, of 160 atoms whose images lie 14.5 Å apart, and corrected them likewise. That changed their energies by +0.04 eV at 0 with the hole trapped, +0.05 eV at 0 with the hole trapped in another way and +0.04 eV at −1. The results include those changes, while the structures, the relaxation that follows a capture and any other state's energy are the first cell's. Counting from the valence-band top, the first cell alone gave (0/−1) at 1.45 eV.", "At the level (0/−1) the hole is localised on a pair of O that were 2.66 Å apart. Its energy is taken from the orbital that it empties, in the distorted cell with that orbital filled, since r²SCAN would spread it out, and moves with the valence-band top from r²SCAN to HSE06. It isn't known whether the defect can turn positive, since no starting structure put a second hole into the first one's distortion.", "At a charge of −1, it has 6 O at 2.68 to 3.09 Å, where Ba had 7 O at 2.63 to 3.04 Å (of which 1 O is now 3.46 Å away). At a charge of 0 the defect has the localised hole. It is shared by two O, which close from 2.66 to 2.40 Å and hold 47% of its orbital each.", "At a charge of +1 it or the atoms near it can rearrange, but the best such structure that was found misses being stable by 0.65 eV where it comes nearest: it has 6 O at 2.62 to 2.89 Å, where Ba had 7 O at 2.63 to 3.04 Å (of which 2 O are now 3.29 to 3.92 Å away), and lies 0.6 Å off the site, and 2 O atoms have moved 1.4 Å off their sites, and two O have formed a bond of 1.52 Å.", "At a charge of 0 the defect can capture an electron from the conduction-band bottom, which frees 4.93 eV. The atoms then move, by 4.5 amu^½ Å in mass-weighted distance, and give 1.40 eV to phonons, so the emission peaks at 3.53 eV. Of that relaxation, 0.41 eV is the correction for the cell's size, mostly for the ions' polarisation beyond it. The motion and its forces are only those within the cell. By the forces that set off that motion, the phonons' mean energy is 63 meV, and so the Huang–Rhys factor is 22. That makes the band 0.70 eV wide at half its height in the cold, and 0.76 eV at 300 K. The two states' parabolas cross 2.2 eV up, which is the classical barrier to capture without light. Any error in HSE06's gap passes into these energies. Stiff modes rule the phonons' mean energy, so the Huang–Rhys factor is a lower bound. In our tests in GaN, this method's emission peaks were 0.15 to 0.9 eV too low.", "At a charge of +1 at least one starting structure didn't settle, or rearranged the whole cell, and is left out.", "By this method a hole also traps itself in the perfect crystal, by 0.98 eV, so no more than the rest of its depth binds it to the defect.", "O₂ is taken as no richer than at 1000 K and 1 bar, and all else is at 0 K. With the Fermi level less than 3.47 eV below the conduction-band bottom its energy is below zero, so it would form until it had pushed the Fermi level back.", "Only the nearest neighbours are listed, so longer bonds may be left out. HSE06 often makes so wide a gap too narrow, by a few tenths of an eV or, in the widest, by over 2 eV, so levels may lie further from one edge or both than is given, and one just inside the true gap may be missed. The edges' error also passes into the formation energies of charged states, and of those with a shallow or localised carrier.", "The remaining notes are on the crystal's structure and ground state.", "The crystal lies 15 meV per atom above another structure of this formula, one from the Materials Project in space group C2/c."]}, "run_times": {"this_property": ["Our DFT code, r²SCAN single point (20 atoms, 32 k-points): 8 s on 4 vCPUs (AMD EPYC 9R45).", "Our DFT code, HSE06 single point with band energies (20 atoms, 18 k-points, bands at 7 k-points): 71 s on 16 vCPUs (AMD EPYC 9R45).", "Our DFT code, r²SCAN single point with band energies (20 atoms, 64 k-points, bands at 4 k-points): 16 s on 4 vCPUs (Intel Xeon 6975P-C).", "Our DFT code, r²SCAN DFPT Γ-point phonons, permittivity and Born charges with their ground state (20 atoms, 32 k-points, further k-points of its own for the field's response): 47 s on 16 vCPUs (AMD EPYC).", "pydefect, finite-size charge corrections, 41 runs: 2 to 3 s each on 4 vCPUs (Intel Xeon), summing to 85 s.", "Its runs, timed or not, include those on the perfect crystal, and any on an element, but not those behind its hull of competing phases."]}}